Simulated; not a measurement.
{"formula": "SrMgSb2", "space_group": "P4/nmm", "property": "relaxed structure and formation energy", "method": {"name": "r²SCAN+rVV10", "program": "dft"}, "notes": ["A learned potential took the relaxation's first steps, and DFT finished it. No distortion of lower symmetry was looked for, except any that an order of spins or orbitals brings, so the crystal may be unstable against one.", "The values with spin–orbit coupling rest on a further run, with no atom moved. All the others leave it out.", "The hull is built from a list of measured and predicted phases of these elements, in the same method. Most of those were relaxed by a learned potential and then loosely by DFT, which in a few left the potential's cell as it was.", "The states at the Fermi level are averaged over about 0.1 eV.", "A label such as Sb1 counts that element's sites, in the structure's order.", "The formation energy is relative to fcc Sr (ferromagnetic in r²SCAN+rVV10, unlike the real metal; the moments lower that metal by about 8 meV per Sr atom), hcp Mg and rhombohedral Sb."], "structure": {"origin_choice": 2, "cell": {"a": 4.472, "c": 11.857}, "sites": [["Sr", "2c", 0.25, 0.25, 0.2803], ["Mg", "2a", 0.75, 0.25, 0], ["Sb", "2b", 0.75, 0.25, 0.5], ["Sb", "2c", 0.25, 0.25, 0.8486]], "relaxed_in": "r²SCAN+rVV10", "before_relaxation": {"source": "a calculated one from the Alexandria database", "space_group": "P4/nmm", "origin_choice": 2, "cell": {"a": 4.512, "c": 11.952}, "sites": [["Sr", "2c", 0.25, 0.25, 0.2798], ["Mg", "2a", 0.75, 0.25, 0], ["Sb", "2b", 0.75, 0.25, 0.5], ["Sb", "2c", 0.25, 0.25, 0.8469]]}}, "values": {"formation_energy_eV_per_atom": -0.862, "energy_above_hull_meV_per_atom": 27, "cohesive_energy_eV_per_atom": 3.2, "band_gap_eV": 0.0, "states_at_fermi_level_per_eV_per_atom": 0.18, "unenhanced_sommerfeld_coefficient_mJ_per_K2_per_mol_of_atoms": 0.42, "density_g_per_cm3": 4.98, "volume_Å3_per_atom": 29.64, "magnetic_order": "none", "formation_energy_with_spin_orbit_eV_per_atom": -0.863, "band_gap_with_spin_orbit_eV": 0.0, "states_at_fermi_level_with_spin_orbit_per_eV_per_atom": 0.18, "dimensions_of_bonding": 3, "is_polar": false, "nearest_neighbours_Å": {"Mg–Sb": 2.87, "Sb–Sb": 3.16, "Sr–Sb": 3.43}, "neighbours": {"Sr": "8 Sb (4 at 3.43 and 4 at 3.51 Å)", "Mg": "4 Sb at 2.87 Å and 4 Mg at 3.16 Å", "Sb1": "4 Sb at 3.16 Å and 4 Sr at 3.43 Å", "Sb2": "4 Mg at 2.87 Å and 4 Sr at 3.51 Å"}, "lowest_mixture_of_other_formulas": [{"formula": "SrMg2Sb2", "space_group": "P-3m1", "share_of_atoms": 0.625, "formation_energy_eV_per_atom": -0.931, "structure_is_from": "the Materials Project"}, {"formula": "SrSb2", "space_group": "P2_1/m", "share_of_atoms": 0.375, "formation_energy_eV_per_atom": -0.818, "structure_is_from": "the Materials Project"}], "energy_above_that_mixture_meV_per_atom": 27}, "notes_on_the_results": {"notes": ["Another structure of this formula, one built by analogy in space group Pnma, lies 6 meV per atom below the crystal. That structure has a formation energy of −0.868 eV per atom and 29.9 Å³ per atom, and is listed with 16 atoms in its primitive cell. On its own mesh of k-points, that structure's gap is 0.2 eV in r²SCAN+rVV10 (a full calculation, which looks between those k-points, may find it up to 1 eV narrower, or closed).", "No moments survive from a start with parallel spins.", "It has no gap, as the valence and conduction bands overlap, by at least 0.23 eV.", "With spin–orbit coupling it has no gap, as the valence and conduction bands overlap by at least 0.20 eV. Without it there is none, as they overlap by at least 0.23 eV. The two overlaps come from different k-points, so a change in them needn't all be the coupling's."], "on_the_method": {"known_error": "On compounds with a large volume per atom in our tests, it missed measured formation enthalpies by 0.06 eV per atom and volumes by 1.7% on average. Its competing phases and elements may have used any of our builds. Put on one zero, their energies agreed within 0.13 meV per atom in nine of ten, but about one magnetic run in fifty ended in another state."}}, "run_times": {"relaxation_and_ground_state": ["The learned potential PET-MAD, first guess at the structure, which DFT may not use (8 atoms): 10 s on 4 vCPUs (Intel Xeon).", "r²SCAN+rVV10 single point, 4 runs (8 atoms): from 13 s (128 k-points, light settings) to 22 s (384 k-points) on 4 vCPUs (Intel Xeon), summing to 69 s.", "r²SCAN+rVV10 relaxation (8 atoms, 196 k-points, 5 steps): 9 s on 16 vCPUs (Intel Xeon).", "r²SCAN+rVV10 single point with band energies, 2 runs (8 atoms, 196 k-points): 5 s (bands at 111 k-points) and 7 s (bands at 290 k-points) on 16 vCPUs (AMD EPYC).", "r²SCAN+rVV10 single point with band energies, 2 runs (8 atoms, 196 k-points): 19 s (bands at 10 k-points) and 24 s (bands at 39 k-points) on 4 vCPUs (Intel Xeon).", "r²SCAN+rVV10 single point with density of states (8 atoms, 147 k-points, 1,176-point k-mesh for the density of states): 12 s on 16 vCPUs (Intel Xeon).", "r²SCAN+rVV10+SOC single point with density of states (8 atoms, 147 k-points, 1,176-point k-mesh for the density of states): 2.1 min on 16 vCPUs (Intel Xeon).", "r²SCAN+rVV10+SOC single point with band energies (8 atoms, 147 k-points, bands at 13 k-points): 8 s on 16 vCPUs (AMD EPYC).", "Together these used 53 vCPU-minutes."]}}